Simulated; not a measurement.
{"formula": "TlCaBrCl2", "space_group": "Cmcm", "property": "relaxed structure and formation energy", "method": {"name": "r²SCAN+rVV10", "program": "our DFT code"}, "notes": ["A learned potential took the relaxation's first steps, and DFT finished it. No distortion of lower symmetry was looked for, except any that an order of spins or orbitals brings, so the crystal may be unstable against one.", "The values with spin–orbit coupling rest on a further run, with no atom moved. All the others leave it out. In our tests on six compounds, our DFT code and VASP differed by 0.01 eV per atom on average in the coupling's effect on the formation energy.", "The hull is built from a list of measured and predicted phases of these elements, in the same method. Most of those were relaxed by a learned potential and then loosely by DFT, which in a few left the potential's cell as it was.", "Without spin–orbit coupling, which lowers free atoms of Tl, Pb, Bi and Po, the cohesive energy is too high.", "The formation energy is relative to hcp Tl, fcc Ca, solid Br₂ and Cl₂ molecules.", "Our list of phases has no other structure of this formula, so none was compared.", "Without spin–orbit coupling, the gap in r²SCAN+rVV10 of a halide of Tl or Pb is typically about 10% too narrow.", "With spin–orbit coupling a gap in r²SCAN+rVV10 is usually too narrow, so it needn't be nearer the real one than the gap without."], "values": {"formation_energy_eV_per_atom": -2.046, "energy_above_hull_meV_per_atom": 21, "cohesive_energy_eV_per_atom": 3.78, "band_gap_eV": 4.2, "gap_is_direct": false, "least_direct_gap_eV": 4.22, "density_g_per_cm3": 4.56, "volume_Å3_per_atom": 28.8, "magnetic_order": "none", "formation_energy_with_spin_orbit_eV_per_atom": -2.008, "band_gap_with_spin_orbit_eV": 3.85, "least_direct_gap_with_spin_orbit_eV": 3.96, "dimensions_of_bonding": 3, "is_polar": false, "nearest_neighbours_Å": {"Ca–Cl": 2.73, "Ca–Br": 2.85, "Tl–Br": 3.24}, "neighbours": {"Tl": "2 Br at 3.24 Å and 4 Cl at 3.34 Å [2 more Cl at 3.57 Å]", "Ca": "4 Cl at 2.73 Å and 2 Br at 2.85 Å [CaCl₄Br₂ octahedron, angles 84 to 96°]", "Br": "2 Ca at 2.85 Å (147° apart) and 2 Tl at 3.24 Å", "Cl": "2 Ca at 2.73 Å (96° apart) and 2 Tl at 3.34 Å"}, "lowest_mixture_of_other_formulas": [{"formula": "CaCl2", "space_group": "Pbca", "share_of_atoms": 0.6, "formation_energy_eV_per_atom": -2.808, "structure_is_by_analogy": true}, {"formula": "TlBr", "space_group": "Pm-3m", "share_of_atoms": 0.4, "formation_energy_eV_per_atom": -0.954, "structure_is_from": "the Materials Project"}], "energy_above_that_mixture_meV_per_atom": 21}, "structure": {"cell": {"a": 4.049, "b": 13.002, "c": 10.94}, "sites": [["Tl", "4c", 0, 0.243, 0.25], ["Ca", "4a", 0, 0, 0], ["Br", "4c", 0, 0.9373, 0.25], ["Cl", "8f", 0, 0.3635, 0.5431]], "relaxed_in": "r²SCAN+rVV10", "before_relaxation": {"source": "a calculated one, made by putting other elements into a structure from the Materials Project or the Crystallography Open Database and relaxing it with the learned potential PET-OMat", "space_group": "Cmcm", "cell": {"a": 4.108, "b": 13.915, "c": 10.974}, "sites": [["Tl", "4c", 0, 0.2473, 0.25], ["Ca", "4a", 0, 0, 0], ["Br", "4c", 0, 0.9291, 0.25], ["Cl", "8f", 0, 0.3726, 0.549]]}}, "notes_on_the_results": {"notes": ["Through its 2 Br and 4 Cl, Tl shares faces with 2 Tl, edges with 2 Ca, and corners with 8 Ca. Through its 2 Br and 4 Cl, Ca shares edges with 2 Tl and 2 Ca, and corners with 8 Tl and 2 Ca (Ca–Br–Ca 147°).", "The CaCl₂ in the mixture lies 10 meV per atom below a measured form, which is in space group Pnnm (COD 1011280).", "No moments survive from a start with parallel spins.", "The band gap is indirect, from a point near k = (0.11, 1, 0) to the zone-boundary point k = (0, 1, 0). At their nearest, the two edges' k-points lie 0.17 Å⁻¹ apart. The least direct gap lies at the zone-boundary point k = (0, 1, 0). Here k is in the reciprocal axes of the conventional cell."], "on_the_method": {"known_error": "On compounds with a large volume per atom in our tests, it missed measured formation enthalpies by 0.06 eV per atom and volumes by 1.7% on average. Its competing phases and elements may have used any of our builds. Put on one zero, their energies agreed within 0.13 meV per atom in nine of ten, but about one magnetic run in fifty ended in another state."}}, "run_times": {"relaxation_and_ground_state": ["The learned potential PET-MAD, first guess at the structure, which DFT may not use (10 atoms): 9 s on 4 vCPUs (Intel Xeon).", "Our DFT code, r²SCAN+rVV10 single point, 2 runs (10 atoms): 9 s (24 k-points) and 13 s (40 k-points, spin-polarised) on 4 vCPUs.", "Our DFT code, r²SCAN+rVV10 relaxation (10 atoms, 40 k-points, 7 steps): 42 s on 4 vCPUs (Intel Xeon).", "Our DFT code, r²SCAN+rVV10 relaxation (10 atoms, 162 k-points, 2 steps): 8 s on 16 vCPUs (AMD EPYC).", "Our DFT code, r²SCAN+rVV10 single point with band energies (10 atoms, 48 k-points, bands at 52 k-points): 8 s on 16 vCPUs (AMD EPYC).", "Our DFT code, r²SCAN+rVV10 single point with band energies, 2 runs (10 atoms, 48 k-points): 12 s (bands at 29 k-points) and 22 s (bands at 11 k-points) on 4 vCPUs.", "Our DFT code, r²SCAN+rVV10+SOC single point with band energies, 2 runs (10 atoms, 24 k-points): 8 s (bands at 12 k-points) and 9 s (with a search for the band edges over many further k-points) on 16 vCPUs (AMD EPYC).", "Together these used 16 vCPU-minutes."]}}